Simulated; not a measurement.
{"film": "amorphous In–Zn oxide (In:Zn = 2:1)", "defect": "one added H", "method": "Plane-wave PAW DFT in VASP 6.6.1, with the potentials In_d, Ga_d_GW, Zn, O and H, at 450 eV, in a periodic amorphous cell of about 72 metal atoms, made self-consistent at the one k-point (¼, ¼, ¼). Each run begins with a rough one in PBEsol, which in a charged cell gives a BRMIX warning, as it starts from neutral atoms. Every run is a single point at a structure that r²SCAN relaxed in our DFT code, in a cell that a learned potential had quenched. A defect's structure is a minimum from a search about one site. It needn't be the lowest there, nor its charge the stable one. The cell has one defect for about 100 O, and a uniform background cancels any charge. Its O are matched to the perfect film's by the least movement, which also names any vacant site, and a distance from the defect is from the nearest of that site and its H. r²SCAN and LAK are meta-GGAs, and HSE06 is a screened hybrid. A shift is a core electron's binding energy, as XPS sees it, less its element's mean in the perfect cell. An initial-state shift has no hole, and is that of the depth of r²SCAN's 1s level, for the metals too. A shift with the hole comes from the cost in total energy of taking an electron from one atom's O 1s, In 3d, Ga 2p or Zn 2p shell and out of the cell, while the valence electrons relax, without spin, and the atoms and the other core electrons are held. That cost less the 1s level's depth is set against its mean over eight O, or two atoms of that metal, drawn at random from the perfect cell, and the difference is added to the initial-state shift. A defect's cell is aligned with the perfect one on the levels of the half of the atoms that lie furthest from the defect. The atoms described are any hydroxyl's O, the nearest metal to any H on metal and, where electrons are trapped, the nearby metal or pair of metals whose spheres gain most s electrons in r²SCAN. Beside an H, those must also match the metals that hold the electrons in our DFT code. If that leaves no O or no metal, the most changed one is added, which is that within 4 Å whose 1s level the defect moves most, up or down. In, Ga and Zn count as bonded to O within 2.65, 2.35 and 2.5 Å, and to H within 2.45, 2.2 and 2.25, and H to O within 1.3.", "film's_making": "The film is modelled by 8 cubic, periodic and stoichiometric cells of 168 atoms, with no surface and no hydrogen of their own. A learned potential cooled each from a melt, at 30 K/ps from 1,900 to 700 K, at no pressure. Most compositions were cooled more slowly, but those like this one then tend to crystallise. r²SCAN relaxed the cells to zero pressure, though a cube keeps a shear stress of about 1 GPa, and aged them: it put a vacancy (neutral, and +2) or a proton at each O, or a hydride beside each metal atom, relaxed, undid that and relaxed again, and kept any form that was over 0.04 eV lower with no O–O or metal–metal bond. A wider search can still find lower ones. A sputtered or ALD film isn't made so, and its structure may differ.", "known_errors": "An initial-state shift can have the wrong sign beside a defect: in our first 450 or so defects, r²SCAN's hole added 0.4 to 1.0 eV at a hydroxyl, and took 0.3 to 1.0 eV from a metal with trapped electrons, 0.2 ± 0.1 from a hydride's metal and 0.1 ± 0.2 from an O beside a vacancy. Beside a charged defect that was alone, with no free carriers, the shifts would be roughly 0.2 eV higher for each positive charge and lower for each negative one, which can be 100% of them, and that isn't added. The few drawn atoms leave the zero of the shifts with a hole unsure by about 0.04 eV, or 8% of a shift of 0.5 eV. In five defects' cells, a cutoff of 600 eV or four k-points moved r²SCAN's shifts by at most 0.01 eV, or 2% of their mean size. Between gases, such shifts were within about 5% of those of PySCF with all electrons, though each metal had only two or three gases. No larger cell was tried, and no second code has repeated a film.", "lab_check": "Against hydroxyls' measured O 1s shifts in eight crystalline hydroxides and oxyhydroxides, r²SCAN's were 14% (0.16 eV) off on average, mostly too small, which passes our bar of 25%. LAK's and HSE06's were 12% off. In amorphous InGaZnO₄, ZnGa₂O₄ and ZnAl₂O₄, seven separations of O 1s from a metal's line, less the same in that metal's own oxide, were 92% (0.23 eV) off in r²SCAN, which misses that bar, though the sources themselves scatter by 0.1 to 0.3 eV. The shifts of metal–metal bonds in GaSe and InSe had the right sign and were 33% too small, but are too few for a test. No shift at a vacancy or a hydride was checked.", "series": "XPS shifts: added H atoms in amorphous In–Zn oxide (In:Zn = 2:1)", "cell": {"name": "cell 6, site 158", "atoms_with_no_defect": "In48 Zn24 O96", "side_Å": 13.01, "film's_density_g/cm³": 6.48}, "charge": "+1", "hydrogen_is": "a hydroxyl", "atoms_within_4_Å_of_the_defect_or_described_below,_by_their_numbers_in_this_cell,_xyz_in_Å": "H 168: 0.00 0.00 0.00; O 134: -0.49 -0.82 -0.19; Zn 55: 1.25 -1.82 -0.81; O 94: 2.47 -0.30 -0.72; O 118: -2.00 1.46 -0.78; O 158: 1.41 -0.67 2.11; In 29: -1.93 -0.26 -1.97; In 1: -0.24 -2.00 1.92; In 8: -2.71 0.32 0.86; O 78: 0.67 2.68 0.76; In 27: -0.56 2.97 -0.95; O 128: -2.14 -1.14 2.18; O 82: -0.31 0.07 -3.29; Zn 54: -0.24 2.27 2.46; O 127: 1.26 2.56 -1.87; O 131: 0.86 -3.25 0.61; In 11: 3.29 -0.50 1.25; O 115: -2.12 1.54 2.57; In 22: 2.70 2.53 -0.19; O 156: 1.22 -2.92 -2.36; O 145: -1.95 -2.20 -2.64", "atoms": [{"line": "O 1s of atom 134", "is": "a hydroxyl's O", "neighbours_(and_how_many_O_each_metal_has)": "Zn at 2.11 Å (4 O), In at 2.35 Å (6 O), In at 2.44 Å (6 O); H at 0.972 Å", "from_the_defect_Å": 0.97, "in_the_perfect_film": "Zn at 2.02 Å (4 O), In at 2.20 Å (6 O), In at 2.20 Å (5 O), In at 2.34 Å (6 O)", "moved_from_there_Å": 0.32, "initial-state_shift_in_r²SCAN_eV": 1.1, "of_which_the_change_from_the_perfect_film_eV": 1.39, "shift_with_the_hole_eV": {"r²SCAN": 1.88, "LAK": 2.04, "HSE06": 1.91}}, {"line": "In 3d of atom 29", "is": "the most changed metal within 4 Å", "neighbours": "O at 2.06, 2.09, 2.11, 2.20, 2.35 and 2.35 Å; nearest metal In at 2.99 Å", "from_the_defect_Å": 2.77, "in_the_perfect_film": "O at 2.07, 2.11, 2.12, 2.20, 2.25 and 2.35 Å; nearest metal In at 2.89 Å", "moved_from_there_Å": 0.08, "initial-state_shift_in_r²SCAN_eV": 0.08, "of_which_the_change_from_the_perfect_film_eV": 0.27, "shift_with_the_hole_eV": {"r²SCAN": 0.13, "LAK": 0.12, "HSE06": 0.14}}], "other_atoms_within_4_Å": {"columns": "the atom (and its neighbours), its distance from the defect in Å, its initial-state shift in r²SCAN, and the change in that from the perfect film, in eV", "rows": ["Zn 55 (4 O) 2.36 0.20 0.09", "O 94 (In2Zn) 2.59 -0.12 -0.03", "O 118 (In3Zn) 2.59 0.69 0.24", "O 158 (In3) 2.62 -0.27 -0.09", "In 1 (6 O, was 5 O) 2.79 0.24 0.09", "In 8 (5 O, was 6 O) 2.86 0.64 0.19", "O 78 (In2Zn2) 2.87 0.27 0.04", "In 27 (5 O) 3.17 0.23 0.06", "O 128 (In3Zn) 3.26 0.34 0.12", "O 82 (In4) 3.31 0.11 0.07", "Zn 54 (4 O) 3.36 0.35 0.00", "O 127 (In4) 3.41 0.36 0.03", "O 131 (In2Zn2) 3.42 0.41 0.27", "In 11 (5 O) 3.55 -0.42 -0.06", "O 115 (In3Zn) 3.67 0.26 0.06", "In 22 (6 O) 3.71 0.35 0.01", "O 156 (InZn3) 3.95 0.08 0.07", "O 145 (In4) 3.95 -0.12 0.07"]}, "initial-state_shifts_in_r²SCAN_of_the_cell's_95_O_other_than_a_hydroxyl's": {"mean_change_from_the_perfect_film_of_the_11_within_4_Å_eV": 0.08, "greatest_eV": {"here": 0.83, "at_the_same_sites_in_the_perfect_film": 0.66}, "number_over_+0.8_eV": {"here": 1, "at_the_same_sites_in_the_perfect_film": 0}}, "rough_addition_to_the_shifts_beside_the_defect_if_it_were_alone,_with_no_background_or_free_carriers,_as_a_point_charge_in_the_film's_calculated_static_permittivity_eV": 0.18, "mean_seconds_for_one_hole_on_16_vCPUs,_with_the_last_two_starting_from_r²SCAN's_orbitals": {"the start in PBEsol": 224, "r²SCAN": 404, "LAK": 494, "HSE06": 2320}, "run_times": ["r²SCAN ground state, with core levels and field gradients, in VASP, 2 runs (168 to 169 atoms): 519 to 589 s each on 16 vCPUs (Intel Xeon).", "single points with a core hole in r²SCAN, then LAK, then HSE06, in VASP, 2 runs (169 atoms): 2,935 to 3,950 s each on 16 vCPUs (AMD EPYC).", "LAK ground state, with core levels and field gradients, in VASP (169 atoms): 681 s on 16 vCPUs (Intel Xeon).", "HSE06 ground state, with core levels and field gradients, in VASP (169 atoms): 2,523 s on 16 vCPUs (AMD EPYC)."]}